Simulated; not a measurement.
{"formula": "Na3Ca2TaO6", "space_group": "Fddd", "property": "elastic stiffness", "method": {"name": "r²SCAN, from the stresses under strains of about 1% with the atoms relaxed, at 0 K", "program": "dft", "known_error": "In our tests of r²SCAN on semiconductors and insulators without moments, the bulk modulus was typically 6% from the measured one (167 crystals), and the shear modulus 4%, mostly too high (57)."}, "notes": ["The constants are the independent ones, in Voigt's notation, with x along a and y in the plane of a and b.", "The first three moduli are a polycrystal's, as Hill's means of Reuss's and Voigt's bounds, and they give the sound speeds and the Debye temperature. The hydrostatic bulk modulus is a single crystal's, in the limit of zero pressure. The minimum conductivity is Cahill's estimate of what vibrations alone would carry in the same solid fully disordered, at high temperature, and isn't the crystal's.", "An elastically stable crystal can still have unstable vibrations.", "The values leave out spin–orbit coupling.", "The remaining notes are on the crystal's structure and ground state.", "In a wide-gap oxide of Ti, V, Nb, Ta, Mo or W, the gap in r²SCAN is typically 0 to 15% below the measured edge of absorption, by our tests."], "values": {"bulk_modulus_GPa": 93.2, "shear_modulus_GPa": 60.1, "young_modulus_GPa": 148, "poisson_ratio": 0.23, "elastically_stable": true, "elastic_constants_GPa": {"C11": 160, "C12": 63.6, "C13": 42.9, "C22": 148, "C23": 55.2, "C33": 212, "C44": 66.4, "C55": 49.2, "C66": 72.6}, "density_g_per_cm3": 4.65, "hydrostatic_bulk_modulus_GPa": 92.8, "bulk_modulus_bounds_GPa": [92.8, 93.7], "shear_modulus_bounds_GPa": [58.6, 61.5], "universal_anisotropy_index": 0.26, "bulk_over_shear_modulus": 1.55, "young_moduli_along_x_y_z_GPa": [131, 115, 189], "linear_compressibilities_along_x_y_z_per_TPa": [3.88, 4.03, 2.88], "longitudinal_sound_speed_km_per_s": 6.11, "transverse_sound_speed_km_per_s": 3.6, "mean_sound_speed_km_per_s": 3.99, "debye_temperature_K": 509, "minimum_lattice_thermal_conductivity_W_per_m_K": 1.4}, "structure": {"origin_choice": 2, "cell": {"a": 6.573, "b": 9.459, "c": 19.596}, "sites": [["Na", "8a", 0.125, 0.125, 0.125], ["Na", "16g", 0.125, 0.125, 0.2885], ["Ca", "16g", 0.125, 0.125, 0.4556], ["Ta", "8b", 0.125, 0.125, 0.625], ["O", "16f", 0.125, 0.4125, 0.125], ["O", "32h", 0.0907, 0.3712, 0.8014]], "relaxed_in": "r²SCAN", "starting_structure": "a measured one from the Crystallography Open Database"}, "ground_state": {"method": "r²SCAN", "program": "dft", "energy_above_hull_meV_per_atom": 0, "magnetic_order": "none"}, "run_times": {"this_property": ["r²SCAN relaxation in a fixed cell for the elastic constants, 7 runs (24 atoms, 75 k-points): from 12 s (3 steps) to 25 s (6 steps) on 16 vCPUs (AMD EPYC), summing to 2.2 min."]}}